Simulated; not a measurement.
{"formula": "KReO4", "space_group": "I4_1/a", "property": "Seebeck coefficient against doping and temperature", "of": {"carriers": "holes"}, "method": {"name": "Boltzmann equation at a constant relaxation time, on r²SCAN's bands with spin–orbit coupling", "program": "The DFT code and BoltzTraP2 26.3.1", "known_error": "In our only tests with gaps over 1 eV in r²SCAN, on three oxides and TiCoSb, whose gaps reach 2.2 eV, it fell short of all 14 measured coefficients, typically by a third."}, "notes": ["BoltzTraP2 interpolated the bands from 48 k-points that symmetry leaves distinct, and misses further points near the edges by about 3 meV.", "Each mass is that of one parabolic band with as many holes and the same conductivity or Seebeck coefficient.", "The values without an axis are for grains of all orientations side by side.", "While one sign of carrier conducts, the coefficient depends on how the relaxation time changes with energy, and not on its length. The second set of values has scattering in proportion to the density of states, which in doped crystals missed measurements by more, nearly always falling short, and sometimes had the wrong sign.", "Doping only moves the Fermi level in the static crystal's bands, which is crude at 10²¹ per cm³. Phonon drag and polarons are left out, and whether the crystal can be so doped or so heated isn't calculated.", "The remaining notes are on the crystal's structure and ground state.", "The gap in r²SCAN is typically 20 to 30% too narrow, by our tests."], "caution": "Some of these results are doubtful; see the notes after them.", "structure": {"origin_choice": 2, "cell": {"a": 5.699, "c": 12.495}, "sites": [["K", "4a", 0, 0.25, 0.125], ["Re", "4b", 0, 0.25, 0.625], ["O", "16f", 0.1244, 0.0336, 0.7039]], "relaxed_in": "r²SCAN", "starting_structure": "a measured one from the Crystallography Open Database"}, "values": {"net_doping_per_cm3": [1e+18, 1e+19, 1e+20, 1e+21], "seebeck_coefficient_microvolt_per_K": {"300 K": [797, 599, 402, 215], "600 K": [873, 674, 476, 279], "900 K": [908, 710, 511, 313]}, "seebeck_coefficient_with_scattering_by_density_of_states_microvolt_per_K": {"300 K": [693, 495, 300, 132], "600 K": [818, 620, 423, 232], "900 K": [876, 678, 480, 285]}, "seebeck_coefficient_by_axis_microvolt_per_K": {"a": {"300 K": [806, 607, 410, 222], "600 K": [870, 671, 473, 275], "900 K": [896, 698, 499, 300]}, "c": {"300 K": [770, 572, 376, 192], "600 K": [884, 685, 488, 294], "900 K": [944, 745, 547, 351]}}, "conductivity_over_relaxation_time_1e18_per_ohm_m_s": {"300 K": [0.0028, 0.028, 0.28, 2.6], "600 K": [0.0019, 0.019, 0.19, 1.8], "900 K": [0.0015, 0.015, 0.15, 1.5]}, "conductivity_over_relaxation_time_by_axis_1e18_per_ohm_m_s": {"a": {"300 K": [0.0032, 0.032, 0.32, 3.0], "600 K": [0.0022, 0.022, 0.22, 2.1], "900 K": [0.0017, 0.017, 0.17, 1.6]}, "c": {"300 K": [0.0021, 0.021, 0.21, 1.8], "600 K": [0.0013, 0.013, 0.13, 1.2], "900 K": [0.0011, 0.011, 0.11, 1.1]}}, "fermi_level_below_the_valence_band_top_eV": {"300 K": [-0.17, -0.11, -0.05, 0.01], "600 K": [-0.41, -0.29, -0.17, -0.05], "900 K": [-0.67, -0.49, -0.31, -0.13]}, "conductivity_mass_in_electron_masses": {"300 K": [9.9, 9.9, 10, 11], "600 K": [15, 15, 15, 15], "900 K": [19, 19, 19, 19]}, "seebeck_mass_in_electron_masses": {"300 K": [10, 10, 11, 11], "600 K": [9.4, 9.4, 9.4, 9.3], "900 K": [8.3, 8.3, 8.3, 8.1]}, "highest_power_factor_over_relaxation_time_1e10_W_per_m_K2_s": {"300 K": 12, "600 K": 14, "900 K": 14}, "doping_at_that_power_factor_per_cm3": {"300 K": 1e+21, "600 K": 1e+21, "900 K": 1e+21}, "seebeck_coefficient_at_that_power_factor_microvolt_per_K": {"300 K": 215, "600 K": 279, "900 K": 313}, "gap_of_these_bands_eV": 4.55}, "ground_state": {"method": "r²SCAN", "program": "dft", "energy_above_hull_meV_per_atom": 0, "magnetic_order": "none"}, "notes_on_the_results": {"notes": ["The holes are so heavy that they may hop rather than move in bands, which the calculation assumes.", "The bands have a gap of 4.55 eV, against a gap of 4.59 eV without spin–orbit coupling.", "Within 0.3 eV of their top, the valence bands have maxima at Γ (one valley), at Γ (one valley, 0.04 eV lower), at a point near k = (0, 0, 0.61) (2 valleys, 0.12 eV lower), at the zone-boundary point k = (0, 0, 1) (one valley, 0.16 eV lower) and further off at other points. Here k is in the reciprocal axes of the conventional cell. Valleys with a barrier of under 15 meV between them count as one.", "The highest power factor is sought among the dopings of 10¹⁷ to 10²¹ per cm³ that give the coefficient the carriers' own sign, and leave the Fermi level within 0.5 eV of the gap. At 300, 600 and 900 K it is still rising at one of those limits.", "The remaining notes are on the crystal's structure and ground state.", "An estimate puts this formula's other structure higher. It rests on a stored DFT result in the DFT code's r²SCAN+rVV10, shifted by a fit to the scale of the DFT code's r²SCAN. Only the shift depends on a structure that a learned potential relaxed."]}, "run_times": {"this_property": ["r²SCAN+SOC single point with band energies, 2 runs (12 atoms, 4×4×4 k-mesh): 10 s (bands at 34 k-points) and 11 s (bands at 38 k-points) on 16 vCPUs (AMD EPYC).", "BoltzTraP2, band interpolation and Boltzmann transport (12 atoms, 15 bands, 48 irreducible k-points): 6 s on 4 vCPUs (Intel Xeon).", "BoltzTraP2, band interpolation and search for valleys (12 atoms, 15 bands, 48 irreducible k-points): 2 s on 4 vCPUs (Intel Xeon).", "Together these used 6.1 vCPU-minutes."]}}